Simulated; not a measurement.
{"formula": "SrAuZn2Al", "space_group": "Imm2", "property": "surface energy and work function", "of": {"face": "(0 0 1)", "terminations": ["Zn, with ZnAl at 1.42 Å beneath it as cut", "Sr, with Au at 1.32 Å beneath it as cut"]}, "method": {"name": "r²SCAN on a slab", "program": "dft", "known_error": "In our r²SCAN tests, work functions were 0.2 eV too low on average and up to 0.7 (37 faces of 16 crystals), and five elements' mean surface energies within 21% of measurement; compounds' are untested."}, "notes": ["The surface stress is rough: in our test on one face of a metal, it went from 0.8 to 1.9 N/m with the mesh and the thickness.", "The cut breaks 32.0 Sr–Zn (3.34 to 3.47 Å), 10.7 Sr–Al (3.51 Å) and 5.3 Au–Zn (2.64 Å) bonds per nm², for the two new faces together.", "The slab's two sides differ, so its energy and stress are their means, and any pair of numbers is in the order of the terminations.", "The slab is bare and stoichiometric. A learned potential (PET-OMat) chose its cut and starting positions, from which r²SCAN relaxed it, with its middle held. A reconstruction may have been missed, and no other thickness was tried.", "The values leave out spin–orbit coupling."], "values": {"mean_surface_energy_J_per_m2": 1.0, "work_function_eV": [4.19, 2.29], "mean_tensile_surface_stress_averaged_over_directions_N_per_m": 0.5, "outer_atoms_move_out_from_slab_middle_A": [{"Zn": -0.12}, {"Sr": -0.14}]}, "structure": {"cell": {"a": 4.308, "b": 4.355, "c": 11.076}, "sites": [["Sr", "2a", 0, 0, 0], ["Au", "2a", 0, 0, 0.3805], ["Zn", "2a", 0, 0, 0.6193], ["Zn", "2b", 0, 0.5, 0.244], ["Al", "2b", 0, 0.5, 0.7503]], "relaxed_in": "r²SCAN", "starting_structure": "a calculated one from the Alexandria database", "slab": {"atoms": 15, "thickness_A": 16.6, "surface_cell": {"a": 4.31, "b": 4.36, "gamma": 90.0}}}, "ground_state": {"method": "r²SCAN", "program": "dft", "energy_above_hull_meV_per_atom": 31, "magnetic_order": "none"}, "run_times": {"this_property": ["The learned potential PET-OMat, first guess at the structure, which DFT may not use (5 atoms): 8 s on 4 vCPUs (Intel Xeon).", "The learned potential PET-OMat, screening and relaxations of candidate slabs, 3 runs (at most 112 atoms): from 39 s (1 face) to 2.7 min (12 faces) on 16 vCPUs (AMD EPYC), summing to 4.2 min.", "r²SCAN relaxation in a fixed cell, 4 runs (cell with vacuum): from 15 s (15 atoms, 81 k-points, 4 steps) to 82 s (40 atoms, 36 k-points, 5 steps) on 16 vCPUs (AMD EPYC), summing to 3.2 min.", "r²SCAN single point, 6 runs: from 17 s (5 atoms, 2,704 k-points) to 72 s (30 atoms, 81 k-points, cell with vacuum) on 16 vCPUs (AMD EPYC), summing to 3.6 min.", "r²SCAN single point, 2 runs (5 atoms): 3.4 min (2,025 k-points) and 3.4 min (2,028 k-points) on 4 vCPUs (Intel Xeon).", "Together these used 3.4 vCPU-hours.", "These runs were for 4 cuts of its faces together."]}}